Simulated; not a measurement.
{"formula": "Ca2RhIrSn4", "space_group": "Amm2", "property": "Bader charges", "method": {"name": "r²SCAN, with Bader's analysis of the density", "program": "our DFT code", "known_error": "In our tests on over 100 crystals, our DFT code's and VASP's mean charges of an element differed by 0.01 e in the median, and by about 0.3 e at most, in perchlorates, where our DFT code's match a calculation with all the electrons."}, "notes": ["Sites are numbered by element in the order of the structure's list, and are given only where an element's atoms differ by 0.05 e or more.", "A Bader charge is not an oxidation state: in a salt it's usually smaller, and in an alloy it also counts how the atoms share the space.", "Our own script averages the atoms' charges, and gives any maximum of the density on a bond between two like atoms of a non-metal or metalloid to those atoms.", "Electrons between the atoms, as in an electride, count as an atom's unless the density has a maximum there.", "The values leave out spin–orbit coupling."], "values": {"mean_charges_e": {"Ca": 1.38, "Rh": -1.19, "Ir": -1.56, "Sn": 0.0}, "charges_of_unlike_sites_e": {"Sn1": -0.04, "Sn2": 0.04}, "mean_basin_volumes_Å3": {"Ca": 14.0, "Rh": 23.2, "Ir": 26.4, "Sn": 25.1}}, "structure": {"cell": {"a": 7.526, "b": 4.344, "c": 10.875}, "sites": [["Ca", "2a", 0, 0, 0], ["Ca", "2b", 0.5, 0, 0.1338], ["Rh", "2a", 0, 0, 0.2771], ["Ir", "2b", 0.5, 0, 0.8555], ["Sn", "4c", 0.2021, 0, 0.7107], ["Sn", "4c", 0.2963, 0, 0.4202]], "relaxed_in": "r²SCAN", "starting_structure": "a calculated one from the Open Quantum Materials Database"}, "ground_state": {"method": "r²SCAN", "program": "our DFT code", "energy_above_hull_meV_per_atom": 2, "magnetic_order": "none"}, "run_times": {"this_property": ["Our DFT code, r²SCAN single point with Bader charges (8 atoms, 540 k-points): 48 s on 4 vCPUs (AMD EPYC)."]}}